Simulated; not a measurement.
{"formula": "Y4SnBi3", "space_group": "Pm-3m", "property": "relaxed structure and formation energy", "method": {"name": "r²SCAN+rVV10", "program": "dft"}, "notes": ["A learned potential took the relaxation's first steps, and DFT finished it. No distortion of lower symmetry was looked for, except any that an order of spins or orbitals brings, so the crystal may be unstable against one.", "The values with spin–orbit coupling rest on a further run, with no atom moved. All the others leave it out.", "The hull is built from a list of measured and predicted phases of these elements, in the same method. Most of those were relaxed by a learned potential and then loosely by DFT, which in a few left the potential's cell as it was.", "In our tests the cohesive energies of 22 transition metals missed by 0.4 eV per atom on average, and a compound carries its elements' errors in proportion.", "Without spin–orbit coupling, which lowers free atoms of Tl, Pb, Bi and Po, the cohesive energy is too high.", "The states at the Fermi level are averaged over about 0.1 eV.", "A label such as Y1 counts that element's sites, in the structure's order.", "The formation energy is relative to hcp Y (ferromagnetic in r²SCAN+rVV10, unlike the real metal; the moments lower that metal by about 40 meV per Y atom), grey Sn and rhombohedral Bi.", "Our list of phases has no other structure of this formula, so none was compared."], "structure": {"cell": {"a": 6.27}, "sites": [["Y", "1a", 0, 0, 0], ["Y", "3c", 0, 0.5, 0.5], ["Sn", "1b", 0.5, 0.5, 0.5], ["Bi", "3d", 0.5, 0, 0]], "relaxed_in": "r²SCAN+rVV10", "before_relaxation": {"source": "a calculated one from the Alexandria database", "space_group": "Pm-3m", "cell": {"a": 6.314}, "sites": [["Y", "1a", 0, 0, 0], ["Y", "3c", 0, 0.5, 0.5], ["Sn", "1b", 0.5, 0.5, 0.5], ["Bi", "3d", 0.5, 0, 0]]}}, "values": {"formation_energy_eV_per_atom": -1.02, "energy_above_hull_meV_per_atom": 58, "cohesive_energy_eV_per_atom": 4.58, "band_gap_eV": 0.0, "states_at_fermi_level_per_eV_per_atom": 0.28, "unenhanced_sommerfeld_coefficient_mJ_per_K2_per_mol_of_atoms": 0.66, "density_g_per_cm3": 7.42, "volume_Å3_per_atom": 30.81, "magnetic_order": "none", "formation_energy_with_spin_orbit_eV_per_atom": -1.015, "band_gap_with_spin_orbit_eV": 0.0, "states_at_fermi_level_with_spin_orbit_per_eV_per_atom": 0.3, "dimensions_of_bonding": 3, "is_polar": false, "nearest_neighbours_Å": {"Y–Bi": 3.13, "Y–Sn": 3.13}, "neighbours": {"Y1": "6 Bi at 3.13 Å [octahedron]", "Y2": "2 Sn at 3.13 Å and 4 Bi at 3.13 Å", "Sn": "6 Y at 3.13 Å [octahedron]", "Bi": "6 Y at 3.13 Å [octahedron]"}, "lowest_mixture_of_other_formulas": [{"formula": "YBi", "space_group": "Fm-3m", "share_of_atoms": 0.75, "formation_energy_eV_per_atom": -1.141, "structure_is_from": "the Materials Project"}, {"formula": "YSn", "space_group": "Cmcm", "share_of_atoms": 0.25, "formation_energy_eV_per_atom": -0.891, "structure_is_by_analogy": true}], "energy_above_that_mixture_meV_per_atom": 58}, "notes_on_the_results": {"notes": ["No lower state came from starting with parallel or opposed spins."], "on_the_method": {"known_error": "On compounds with a large volume per atom in our tests, it missed measured formation enthalpies by 0.06 eV per atom and volumes by 1.7% on average. Its competing phases and elements may have used any of our builds. Put on one zero, their energies agreed within 0.13 meV per atom in nine of ten, but about one magnetic run in fifty ended in another state."}}, "run_times": {"relaxation_and_ground_state": ["The learned potential PET-MAD, first guess at the structure, which DFT may not use (8 atoms): 13 s on 4 vCPUs (AMD EPYC).", "r²SCAN+rVV10 single point, 7 runs: from 6 s (8 atoms, 128 k-points, light settings) to 23 s (16 atoms, 4×4×4 k-mesh, spin-polarised, light settings) on 4 vCPUs (AMD EPYC), summing to 79 s.", "r²SCAN+rVV10 single point (16 atoms, 64 k-points, spin-polarised, light settings): 11 s on 16 vCPUs (AMD EPYC).", "r²SCAN+rVV10 relaxation (8 atoms, 256 k-points, 4 steps): 9 s on 16 vCPUs (AMD EPYC).", "r²SCAN+rVV10 single point with band energies (8 atoms, 256 k-points, bands at 44 k-points): 14 s on 4 vCPUs (AMD EPYC).", "r²SCAN+rVV10 single point with density of states (8 atoms, 5×5×5 k-mesh, 10×10×10 k-mesh for the density of states): 14 s on 4 vCPUs (AMD EPYC).", "r²SCAN+rVV10+SOC single point with density of states (8 atoms, 5×5×5 k-mesh, 10×10×10 k-mesh for the density of states): 13 s on 16 vCPUs (AMD EPYC).", "Together these used 17 vCPU-minutes."]}}